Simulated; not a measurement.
{"formula": "Rb3NaBe2F8", "space_group": "P-3m1", "property": "effective masses", "method": {"name": "r²SCAN without spin–orbit coupling or phonons, as the bare bands' conductivity masses, averaged over each edge's carriers at 300 K", "program": "The DFT code and BoltzTraP2 26.3.1", "known_error": "We have no test on bands as narrow as its holes', whose masses depend strongly on the functional, and whose real carriers often hop as small polarons, while in our tests the electrons' masses of 12 semiconductors were 8% off HSE06's."}, "notes": ["A carrier's mass is the harmonic mean over directions.", "The distance to the next band is the least at one k-point, among the states within 0.1 eV of the edge.", "The remaining notes are on the crystal's structure and ground state.", "The gap of a halide in r²SCAN is typically 25 to 35% too narrow, by our tests."], "values": {"electron_mass_mₑ": 0.53, "electron_masses_by_direction_mₑ": {"in the ab plane": 0.52, "along c": 0.54}, "electron_density_of_states_mass_mₑ": 0.53, "effective_density_of_conduction_states_at_300_K_per_cm3": 9.5e+18, "conduction_bottom_at": "Γ", "distance_to_the_next_conduction_band_eV": 2.32, "hole_mass_mₑ": 15, "hole_masses_by_direction_mₑ": {"in the ab plane": 26, "along c": 8.3}, "hole_density_of_states_mass_mₑ": 17, "effective_density_of_valence_states_at_300_K_per_cm3": 1.8e+21, "valence_top_at": "K", "distance_to_the_next_valence_band_eV": 0.0}, "structure": {"cell": {"a": 5.722, "c": 7.452}, "sites": [["Rb", "1a", 0, 0, 0], ["Rb", "2d", "1/3", "2/3", 0.3232], ["Na", "1b", 0, 0, 0.5], ["Be", "2d", "1/3", "2/3", 0.7585], ["F", "2d", "1/3", "2/3", 0.9617], ["F", "6i", 0.1857, 0.8143, 0.6816]], "relaxed_in": "r²SCAN", "starting_structure": "a measured one from the Crystallography Open Database"}, "ground_state": {"method": "r²SCAN", "program": "dft", "energy_above_hull_meV_per_atom": 0, "magnetic_order": "none"}, "run_times": {"this_property": ["r²SCAN single point with band energies, 2 runs (14 atoms, 48 k-points): 11 s (bands at 38 k-points) and 11 s (bands at 58 k-points) on 4 vCPUs (AMD EPYC).", "r²SCAN single point with band energies, 3 runs (14 atoms, 48 k-points): from 7 s (bands at 207 k-points) to 12 s (bands at 320 k-points) on 16 vCPUs (AMD EPYC), summing to 26 s.", "BoltzTraP2, band interpolation and Boltzmann transport (14 atoms, 7 bands, 263 irreducible k-points): 4 s on 4 vCPUs (AMD EPYC).", "Together these used 8.7 vCPU-minutes."]}}